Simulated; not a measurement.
{"formula": "Ti6CuGa", "space_group": "P4/mmm", "property": "Bader charges", "method": {"name": "r²SCAN, with Bader's analysis of the density", "program": "our DFT code", "known_error": "In our tests on over 100 crystals, our DFT code's and VASP's mean charges of an element differed by 0.01 e in the median, and by about 0.3 e at most, in perchlorates, where our DFT code's match a calculation with all the electrons."}, "notes": ["A Bader charge is not an oxidation state: in a salt it's usually smaller, and in an alloy it also counts how the atoms share the space.", "Our own script averages the atoms' charges, and gives any maximum of the density on a bond between two like atoms of a non-metal or metalloid to those atoms.", "Electrons between the atoms, as in an electride, count as an atom's unless the density has a maximum there.", "The remaining notes are on the crystal's structure and ground state.", "r²SCAN can give a metal moments that are too large, or that the real one lacks, and can choose the wrong order."], "caution": "The crystal's structure or ground state is in some doubt; see the notes after the results.", "structure": {"cell": {"a": 3.992, "c": 7.977}, "sites": [["Ti", "1a", 0, 0, 0], ["Ti", "1b", 0, 0, 0.5], ["Ti", "4i", 0, 0.5, 0.2471], ["Cu", "1c", 0.5, 0.5, 0], ["Ga", "1d", 0.5, 0.5, 0.5]], "relaxed_in": "r²SCAN", "starting_structure": "a calculated one from the Alexandria database"}, "values": {"mean_charges_e": {"Ti": 0.59, "Cu": -1.8, "Ga": -1.73}, "mean_basin_volumes_Å3": {"Ti": 13.8, "Cu": 21.3, "Ga": 22.9}}, "ground_state": {"method": "r²SCAN", "program": "our DFT code", "energy_above_hull_meV_per_atom": 53, "magnetic_order": "antiferromagnetic"}, "notes_on_the_results": {"notes": ["The remaining notes are on the crystal's structure and ground state.", "In its magnetic order, a distortion strains the crystal by up to 0.4%, which is averaged out in the structure that is given."]}, "run_times": {"this_property": ["Our DFT code, r²SCAN single point with Bader charges (16 atoms, 350 k-points, spin-polarised): 55 s on 16 vCPUs (AMD EPYC)."]}}